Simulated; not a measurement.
{"material": "amorphous Hf₅₇Nb₂₃Ti₂₀ oxide", "nominal_atomic_percent": {"Hf": 18.3, "Nb": 7.38, "O": 67.9, "Ti": 6.42}, "how_its_cells_were_made": "The learned potential PET-MAD-S 1.6 cooled 6 melts of about 99 atoms (starting temperature 4300 to 4500 K) at 94 to 290 K/ps, with its pressure corrected to DFT's, to 45% of their starting temperature, and then to 300 K in a few ps. VASP, in r²SCAN+rVV10 without spin, then relaxed each glass's atoms and volume at 0 K. Springs kept the hot anions from pairing. So fast a quench leaves more disorder than a real glass has, and the composition may really crystallise or unmix.", "cell": "Number 1 of 6. One cell's values scatter about the glass's.", "atoms_in_the_cell": {"Hf": 18, "Nb": 8, "O": 68, "Ti": 6}, "structure": {"method": "A learned potential's quench, last relaxed in r²SCAN+rVV10 by our DFT code.", "cubic_cell_side_angstrom": 10.768, "positions_angstrom": {"Hf": [[9.56, 0.01, 0.35], [8.62, 2.38, 2.9], [9.27, 5.55, 5.62], [5.97, 3.03, 8.31], [7.14, 0.23, 6.5], [4.64, 8.44, 5.47], [0.96, 0.71, 8.52], [2.07, 10.64, 0.73], [4.14, 8.12, 0.12], [3.8, 6.11, 3.01], [6.02, 3.91, 1.01], [4.44, 10.33, 3.05], [7.74, 7.41, 0.79], [3.09, 2.78, 10.15], [2.79, 3.03, 2.91], [0.7, 4.78, 8.69], [1.86, 8.65, 3.99], [1.68, 5.88, 5.44]], "Nb": [[5.66, 2.39, 4.59], [5.97, 0.01, 0.19], [9.19, 3.01, 9.88], [10.13, 9.09, 6.1], [7.57, 7.49, 7.77], [4.33, 0.28, 8.2], [3.89, 5.46, 8.63], [0.19, 0.27, 3.33]], "O": [[1.88, 6.72, 3.28], [5.46, 1.83, 0.21], [10.5, 6.65, 1.27], [1.68, 1.69, 3.97], [6.12, 8.48, 0.52], [4.14, 7.22, 9.07], [8.83, 1.13, 6.94], [4.09, 2.25, 8.39], [0.56, 10.09, 10.2], [1.37, 2.71, 9.11], [4.38, 4.18, 2.14], [9.52, 4.05, 2.46], [4.09, 10.09, 1.04], [7.36, 3.5, 9.71], [1.53, 4.22, 1.94], [9.93, 1.59, 4.36], [5.9, 7.4, 6.75], [0.02, 5.34, 4.27], [10.73, 9.85, 7.61], [8.83, 3.62, 5.35], [0.03, 9.2, 3.03], [10.27, 4.39, 10.38], [7.67, 5.56, 7.04], [4.84, 4.12, 9.93], [2.61, 0.02, 7.32], [0.2, 5.27, 6.77], [4.44, 1.6, 3.26], [5.23, 4.77, 7.46], [0.83, 10.26, 5.13], [8.6, 9.8, 5.14], [9.26, 7.45, 6.78], [7.67, 9.35, 7.61], [7.13, 1.11, 4.46], [7.05, 5.55, 1.12], [7.68, 7.04, 9.52], [0.39, 0.86, 1.49], [2.75, 0.64, 9.69], [9.91, 1.23, 9.48], [9.38, 8.69, 0.22], [6.34, 10.65, 2.09], [2.75, 1.93, 1.14], [5.06, 6.62, 4.52], [2.12, 8.47, 0.46], [7.68, 6.16, 4.56], [5.16, 10.1, 6.76], [7.68, 10.65, 10.43], [5.97, 9.54, 4.34], [2.53, 5.32, 7.36], [0.86, 1.74, 6.64], [5.67, 4.19, 4.77], [6.73, 2.97, 2.71], [3.86, 8.33, 3.25], [2.83, 7.59, 5.67], [2.22, 10.31, 2.73], [9.81, 3.4, 8.03], [0.46, 6.74, 9.36], [2.87, 4.61, 4.33], [3.37, 10.12, 4.89], [3.88, 1.94, 5.62], [0.4, 7.71, 5.29], [8.97, 0.21, 2.49], [8.8, 2.11, 0.83], [7.91, 8.33, 2.62], [4.2, 6.51, 1.13], [6.24, 0.94, 8.42], [6.33, 2.28, 6.44], [4.83, 9.82, 9.52], [2.49, 4.78, 9.84]], "Ti": [[0.33, 7.83, 10.76], [2.4, 0.94, 5.59], [7.62, 9.84, 3.4], [6.31, 5.73, 5.61], [0.12, 5.22, 2.39], [9.85, 2.39, 6.26]]}}, "density": {"method": "The volume that VASP's r²SCAN+rVV10 gave after the learned potential's quench.", "known_error": "It was 4% from the measured density (root mean square) in 45 oxide glasses and dense films.", "g_per_cm3": 7.09}, "thermal_conductivity": {"method": "Calculated by the harmonic theory of Allen and Feldman, in r²SCAN+rVV10 without spin, by our plane-wave PAW DFT code. That relaxed the cell's atoms again at its volume, to 0.003 eV/Å, and found its force constants by perturbation theory, at 500 eV and Γ. They were interpolated to 4×4×4 wavevectors, with the long-ranged forces of the Born charges. A mode's diffusivity sums its couplings to the others by the heat flux, and we gave that sum's delta function a Gaussian's standard deviation of 1.2 meV, which is four spacings of the lower half of the modes. The modes have Bose–Einstein statistics, and the structure is frozen at every temperature. Anharmonicity, the long free paths of sound waves, any electrons' heat and a film's interfaces are left out.", "known_error": "It usually reads low, and it failed its check on films. For about 55 bulk oxide glasses at room temperature, it gave a median 0.8 of the measured value, and 0.65 to 1.1 for eight in ten. About a quarter of those were measured as diffusivities, which we multiplied by our own heat capacities. For 19 oxide and nitride films the median was 0.8 too, but that range was 0.5 to 1.6, and it predicted the changes between one laboratory's films no better than assuming none. In–Zn and In–Ga–Zn oxides read 0.45 to 0.75, and no oxide of Hf or Zr could be checked. Other temperatures are nearly unchecked, and the cold values can be much lower still, as Si₃N₄'s was at 100 K.", "at_300_k_w_per_m_k": 0.811, "along_x_y_and_z_at_300_k_w_per_m_k": [0.884, 0.77, 0.779], "by_temperature_w_per_m_k": {"100 K": 0.378, "150 K": 0.532, "200 K": 0.653, "250 K": 0.743, "300 K": 0.811, "400 K": 0.899, "500 K": 0.95, "600 K": 0.981}}, "dielectric_response": {"method": "Perturbation theory in r²SCAN+rVV10 by our DFT code, on a shifted 2×2×2 mesh, with the ions' part from the harmonic modes at Γ. One soft mode can dominate that part in a cell.", "known_error": "These weren't themselves checked against measurements. In 356 oxide cells both constants were a median 2% above those of a method in VASP, whose static constant erred by about 25% against measured oxides. That one was 1.6 to 1.8 times too high for five of nine films with much La or Zr, and only 0.4 to 0.6 of the four highest measured constants, those of Nb₂O₅, SrTa₂O₆, LaLuO₃ and a bismuth borate.", "electronic_dielectric_constant": 4.62, "static_dielectric_constant": 21.4, "mean_born_charges_e": {"Hf": 5.2, "Nb": 5.65, "O": -2.48, "Ti": 5.0}}, "notes_on_the_results": {"remarks": ["1 of the 6 melts showed Bragg peaks at first, and ended amorphous only when cooled again, faster."]}, "run_times": ["r²SCAN+rVV10 relaxation, perturbation theory with a field and Allen–Feldman sums in our DFT code (100 atoms): 696 s on 16 vCPUs (AMD EPYC)."]}